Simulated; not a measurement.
{"material": "amorphous Ta₂O₅ on 3C-SiC", "family": "amorphous insulators on silicon, germanium and other cubic channels", "design": {"channel": "3C-SiC", "host": "Ta", "guest": null, "share": 0.4, "nitrogen": 0}, "what": "one periodic stack of amorphous Ta₂O₅ and 3C-SiC(001), with two interfaces", "formula": "Ta22C60O75Si70", "method": "A stack is periodic, with two abrupt interfaces on 3C-SiC(001), and has no native oxide, interlayer, hydrogen or fixed charge. Both of the channel's faces end in Si. The insulator has just enough extra anions to take the electrons of the faces' cut bonds. The insulator was melted and quenched between the faces by the learned potential PET-MAD, with every mass set to 25 u, under restraints that keep the channel whole, its back bonds free of anions, the anions apart and the film unpolarised. Then r²SCAN relaxed it for up to about eight steps at one k-point, with the channel's inner planes held, and lined up the two sides by the potentials at their atoms. The insulator's edges are medians over 6 cells of the glass alone, which PET-MAD quenched and r²SCAN relaxed. They are from PBE0 with 1/ε∞ of exact exchange, in one snapshot of PET-MAD's zero-point and 300 K vibrations. The channel's edges are HSE06's at r²SCAN's lattice, with the valence edge raised as spin–orbit coupling raises r²SCAN's. The code is our DFT code, but for the channel's lattice and spin–orbit shift and the glass's ε∞, which are VASP's.", "check_against_measurements": {"summary": "This method failed its check, against internal photoemission from one group on 12 channels and photoemission from seven groups on silicon. Between channels, a change in the insulator's conduction edge over the channel's valence edge was 0.68 eV off (root mean square), where 0.5 was allowed and predicting no change gives 0.70. A change of insulator was 0.69 eV off for electrons, against 0.64, and 0.87 for holes, against 0.92. Without silica, both were about twice as far off as predicting no change. Against internal photoemission, the conduction edges of insulators other than silica lay 0.5 eV too low on silicon, on average, and 0.5 eV too high on germanium. Barriers for holes were 0.7 eV too high on average, and Al₂O₃'s and HfO₂'s on silicon 0.9 to 2.3 eV too high. Nine of the alloy channels weren't compared, SiGe among them. The channel's gap, which the barrier for electrons subtracts, is unchecked, as are the density, the permittivity and the bonds.", "properties": {}}, "caveats": ["The potential feels no long-range field, and it sets where the ions near the interface end up, and so the interface's dipole. Melting eight pairs again in r²SCAN moved their mean barriers by up to 0.7 eV, and the standard errors leave that out.", "A stack has a gap if r²SCAN gives it over 0.3 eV at its one k-point. The others are averaged in, and the mean is unsound if they are the majority.", "By our own rule, a cell is partly crystallised if its cations' strongest Bragg peak is over half a perfect crystal's. Glassy ones have 0.15 to 0.4 of it, and some lie between.", "The hybrid's gaps of these glasses can miss those of real films by about 2 eV either way. Silica's is 9.9 eV against a measured 8.9 (Afanas'ev and Stesmans, 2000)."], "this_stack": {"electron_barrier_ev": 1.165, "hole_barrier_ev": 2.293, "r2scan_gap_at_one_k_point_ev": 2.385}, "mean_of_all_stacks": {"electron_barrier_ev": 1.154, "hole_barrier_ev": 2.304, "percent_with_a_gap": 100.0}, "partly_crystallised": false, "strongest_bragg_peak_of_the_cations": 0.289, "mean_atom_of_the_channel_faces": {"bonds_to_insulator_anions": 2.0, "bonds_to_insulator_cations": 0.0, "bonds_along_the_face": 0.0, "share_with_under_four_bonds": 0.0}, "largest_force_left_ev_angstrom": 0.156, "quench_ps": 13.8, "structure_from_learned_potential": {"lattice_angstrom": [[8.708, 4.354, 0.0], [-4.354, 8.708, 0.0], [0.0, 0.0, 30.185]], "sites_fractional": [["Si", 0.972, 0.9896, 0.4291], ["Si", 0.3128, 0.1117, 0.449], ["Si", 0.1637, 0.3947, 0.4372], ["Si", 0.5311, 0.5254, 0.4359], ["Si", 0.3966, 0.8047, 0.4316], ["Si", 0.69, 0.8972, 0.429], ["Si", 0.6045, 0.206, 0.4298], ["Si", 0.8838, 0.2946, 0.4281], ["Si", 0.818, 0.605, 0.4284], ["Si", 0.1037, 0.7015, 0.431], ["C", 0.2453, 0.2508, 0.4035], ["C", 0.3457, 0.9592, 0.4001], ["C", 0.4539, 0.6539, 0.3967], ["C", 0.5506, 0.362, 0.3987], ["C", 0.6465, 0.0516, 0.3951], ["C", 0.7516, 0.7509, 0.3943], ["C", 0.8508, 0.4502, 0.3938], ["C", 0.941, 0.1451, 0.3947], ["C", 0.0462, 0.8484, 0.3954], ["C", 0.1482, 0.5465, 0.3976], ["Si", 0.1007, 0.1977, 0.3626], ["Si", 0.2004, 0.9043, 0.3621], ["Si", 0.3017, 0.5975, 0.3618], ["Si", 0.3956, 0.3033, 0.3641], ["Si", 0.4934, 0.0019, 0.3614], ["Si", 0.6001, 0.7007, 0.3595], ["Si", 0.6984, 0.4029, 0.3598], ["Si", 0.7952, 0.0982, 0.3588], ["Si", 0.9001, 0.7997, 0.3589], ["Si", 0.002, 0.4992, 0.3595], ["C", 0.15, 0.05, 0.3246], ["C", 0.45, 0.15, 0.3246], ["C", 0.35, 0.45, 0.3246], ["C", 0.65, 0.55, 0.3246], ["C", 0.55, 0.85, 0.3246], ["C", 0.85, 0.95, 0.3246], ["C", 0.75, 0.25, 0.3246], ["C", 0.05, 0.35, 0.3246], ["C", 0.95, 0.65, 0.3246], ["C", 0.25, 0.75, 0.3246], ["Si", 0.0, 0.0, 0.2885], ["Si", 0.3, 0.1, 0.2885], ["Si", 0.2, 0.4, 0.2885], ["Si", 0.5, 0.5, 0.2885], ["Si", 0.4, 0.8, 0.2885], ["Si", 0.7, 0.9, 0.2885], ["Si", 0.6, 0.2, 0.2885], ["Si", 0.9, 0.3, 0.2885], ["Si", 0.8, 0.6, 0.2885], ["Si", 0.1, 0.7, 0.2885], ["C", 0.25, 0.25, 0.2524], ["C", 0.35, 0.95, 0.2524], ["C", 0.45, 0.65, 0.2524], ["C", 0.55, 0.35, 0.2524], ["C", 0.65, 0.05, 0.2524], ["C", 0.75, 0.75, 0.2524], ["C", 0.85, 0.45, 0.2524], ["C", 0.95, 0.15, 0.2524], ["C", 0.05, 0.85, 0.2524], ["C", 0.15, 0.55, 0.2524], ["Si", 0.1, 0.2, 0.2164], ["Si", 0.2, 0.9, 0.2164], ["Si", 0.3, 0.6, 0.2164], ["Si", 0.4, 0.3, 0.2164], ["Si", 0.5, 1.0, 0.2164], ["Si", 0.6, 0.7, 0.2164], ["Si", 0.7, 0.4, 0.2164], ["Si", 0.8, 0.1, 0.2164], ["Si", 0.9, 0.8, 0.2164], ["Si", 1.0, 0.5, 0.2164], ["C", 0.15, 0.05, 0.1803], ["C", 0.45, 0.15, 0.1803], ["C", 0.35, 0.45, 0.1803], ["C", 0.65, 0.55, 0.1803], ["C", 0.55, 0.85, 0.1803], ["C", 0.85, 0.95, 0.1803], ["C", 0.75, 0.25, 0.1803], ["C", 0.05, 0.35, 0.1803], ["C", 0.95, 0.65, 0.1803], ["C", 0.25, 0.75, 0.1803], ["Si", 0.0, 0.0, 0.1442], ["Si", 0.3, 0.1, 0.1442], ["Si", 0.2, 0.4, 0.1442], ["Si", 0.5, 0.5, 0.1442], ["Si", 0.4, 0.8, 0.1442], ["Si", 0.7, 0.9, 0.1442], ["Si", 0.6, 0.2, 0.1442], ["Si", 0.9, 0.3, 0.1442], ["Si", 0.8, 0.6, 0.1442], ["Si", 0.1, 0.7, 0.1442], ["C", 0.25, 0.25, 0.1082], ["C", 0.35, 0.95, 0.1082], ["C", 0.45, 0.65, 0.1082], ["C", 0.55, 0.35, 0.1082], ["C", 0.65, 0.05, 0.1082], ["C", 0.75, 0.75, 0.1082], ["C", 0.85, 0.45, 0.1082], ["C", 0.95, 0.15, 0.1082], ["C", 0.05, 0.85, 0.1082], ["C", 0.15, 0.55, 0.1082], ["Si", 0.1034, 0.2036, 0.0707], ["Si", 0.1988, 0.9035, 0.0736], ["Si", 0.2997, 0.6009, 0.0728], ["Si", 0.4, 0.2999, 0.069], ["Si", 0.5, 0.9991, 0.0724], ["Si", 0.6017, 0.6963, 0.0741], ["Si", 0.6973, 0.396, 0.071], ["Si", 0.7994, 0.0987, 0.0721], ["Si", 0.9002, 0.7991, 0.0737], ["Si", 0.0009, 0.5005, 0.072], ["C", 0.1516, 0.0511, 0.0352], ["C", 0.4476, 0.1445, 0.0316], ["C", 0.3524, 0.4561, 0.0331], ["C", 0.65, 0.5494, 0.0367], ["C", 0.5533, 0.8447, 0.0395], ["C", 0.852, 0.9463, 0.0378], ["C", 0.7457, 0.2447, 0.0332], ["C", 0.0557, 0.3547, 0.0329], ["C", 0.9483, 0.6519, 0.0375], ["C", 0.2465, 0.7543, 0.0393], ["Si", 0.9968, 0.0036, 0.0021], ["Si", 0.3005, 0.071, 0.9958], ["Si", 0.197, 0.438, 0.9959], ["Si", 0.5006, 0.5269, 0.9985], ["Si", 0.4005, 0.7984, 0.0067], ["Si", 0.7064, 0.879, 0.004], ["Si", 0.6067, 0.1607, 0.9955], ["Si", 0.9008, 0.2993, 0.0002], ["Si", 0.8022, 0.5937, 0.002], ["Si", 0.0939, 0.7181, 0.0036], ["Ta", 0.5707, 0.3584, 0.9025], ["O", 0.7533, 0.7384, 0.9765], ["Ta", 0.7726, 0.1677, 0.7763], ["O", 0.5498, 0.4983, 0.778], ["O", 0.957, 0.6539, 0.4565], ["O", 0.1123, 0.0873, 0.7493], ["Ta", 0.4077, 0.058, 0.6719], ["O", 0.0893, 0.0306, 0.4635], ["O", 0.2007, 0.1603, 0.8441], ["O", 0.025, 0.5512, 0.6776], ["O", 0.7381, 0.2914, 0.879], ["O", 0.585, 0.3673, 0.628], ["O", 0.8514, 0.4482, 0.9758], ["O", 0.7791, 0.8597, 0.5955], ["O", 0.7972, 0.3852, 0.7939], ["Ta", 0.9399, 0.7801, 0.5595], ["O", 0.0066, 0.0409, 0.6405], ["O", 0.4101, 0.7788, 0.7833], ["O", 0.7465, 0.2046, 0.5945], ["O", 0.4708, 0.1702, 0.4584], ["O", 0.7522, 0.9718, 0.7671], ["O", 0.5677, 0.4719, 0.953], ["O", 0.6629, 0.0126, 0.9757], ["O", 0.7464, 0.2495, 0.4566], ["O", 0.3032, 0.5362, 0.5583], ["O", 0.0762, 0.4413, 0.5829], ["O", 0.9282, 0.1804, 0.8158], ["Ta", 0.9107, 0.4487, 0.7156], ["O", 0.736, 0.0596, 0.6618], ["O", 0.0281, 0.7264, 0.6107], ["Ta", 0.5599, 0.2727, 0.5711], ["O", 0.6988, 0.7423, 0.7966], ["O", 0.4512, 0.5538, 0.4823], ["O", 0.0895, 0.8249, 0.5242], ["O", 0.5133, 0.621, 0.6084], ["O", 0.9336, 0.0003, 0.5497], ["Ta", 0.1131, 0.0031, 0.6925], ["O", 0.3623, 0.9278, 0.9764], ["O", 0.2712, 0.9047, 0.6794], ["O", 0.8581, 0.5434, 0.8567], ["O", 0.4393, 0.668, 0.9769], ["O", 0.2391, 0.1945, 0.4962], ["O", 0.3663, 0.2797, 0.5706], ["O", 0.0857, 0.3979, 0.8231], ["O", 0.3177, 0.2999, 0.7665], ["O", 0.8833, 0.3562, 0.6518], ["O", 0.3319, 0.9792, 0.4939], ["O", 0.9477, 0.1488, 0.9766], ["Ta", 0.1279, 0.0352, 0.5269], ["O", 0.2409, 0.1154, 0.9465], ["O", 0.5616, 0.2211, 0.9484], ["O", 0.5911, 0.2193, 0.7789], ["O", 0.4877, 0.7924, 0.5434], ["O", 0.584, 0.7183, 0.7038], ["Ta", 0.8424, 0.0334, 0.6079], ["O", 0.2534, 0.373, 0.9508], ["O", 0.1383, 0.5842, 0.9752], ["Ta", 0.4711, 0.5949, 0.5447], ["O", 0.2155, 0.4472, 0.4856], ["Ta", 0.8876, 0.8062, 0.7652], ["O", 0.4872, 0.9842, 0.7244], ["Ta", 0.2209, 0.2455, 0.9018], ["Ta", 0.5865, 0.569, 0.6625], ["Ta", 0.4831, 0.3595, 0.7409], ["O", 0.689, 0.4248, 0.7051], ["Ta", 0.1452, 0.2412, 0.7886], ["O", 0.4804, 0.0407, 0.6141], ["O", 0.5258, 0.2174, 0.6925], ["Ta", 0.4308, 0.9725, 0.5494], ["O", 0.7704, 0.5924, 0.6427], ["O", 0.4329, 0.4803, 0.695], ["O", 0.2529, 0.9874, 0.5741], ["O", 0.8677, 0.6043, 0.5572], ["O", 0.8296, 0.2226, 0.7208], ["O", 0.9861, 0.8683, 0.7139], ["O", 0.6852, 0.56, 0.4572], ["O", 0.2507, 0.7465, 0.4545], ["O", 0.5494, 0.8474, 0.4559], ["Ta", 0.2034, 0.3529, 0.5417], ["O", 0.5882, 0.5224, 0.8641], ["Ta", 0.5539, 0.8298, 0.7548], ["O", 0.0466, 0.8595, 0.9763], ["Ta", 0.9501, 0.539, 0.6179], ["O", 0.014, 0.3398, 0.4573], ["O", 0.8308, 0.9416, 0.4566], ["O", 0.8759, 0.6086, 0.7518], ["O", 0.5685, 0.1055, 0.5361], ["O", 0.2482, 0.1593, 0.6754], ["O", 0.5951, 0.4314, 0.5413], ["Ta", 0.9182, 0.3602, 0.8538], ["O", 0.399, 0.3062, 0.8798], ["O", 0.0796, 0.2044, 0.5564], ["Ta", 0.7006, 0.552, 0.8156], ["O", 0.9972, 0.8253, 0.809], ["Ta", 0.7137, 0.2549, 0.6634], ["O", 0.0492, 0.3549, 0.7419], ["O", 0.0331, 0.3033, 0.9024]]}, "structure_after_r2scan": {"lattice_angstrom": [[8.708, 4.354, 0.0], [-4.354, 8.708, 0.0], [0.0, 0.0, 30.185]], "sites_fractional": [["Si", 0.9702, 0.9834, 0.4317], ["Si", 0.322, 0.122, 0.4412], ["Si", 0.167, 0.3919, 0.4373], ["Si", 0.533, 0.5188, 0.435], ["Si", 0.3977, 0.8032, 0.4324], ["Si", 0.689, 0.8952, 0.4283], ["Si", 0.6095, 0.2041, 0.4291], ["Si", 0.8865, 0.2942, 0.4283], ["Si", 0.8174, 0.6048, 0.4282], ["Si", 0.1023, 0.7001, 0.4305], ["C", 0.2483, 0.2536, 0.4015], ["C", 0.3456, 0.9602, 0.4011], ["C", 0.4539, 0.6516, 0.3975], ["C", 0.5526, 0.3591, 0.3981], ["C", 0.6478, 0.0505, 0.3946], ["C", 0.7517, 0.7497, 0.3939], ["C", 0.8517, 0.4493, 0.394], ["C", 0.9454, 0.1422, 0.3965], ["C", 0.0456, 0.8478, 0.3955], ["C", 0.1493, 0.5443, 0.3984], ["Si", 0.1004, 0.1972, 0.3622], ["Si", 0.1987, 0.9038, 0.3622], ["Si", 0.3019, 0.5971, 0.3621], ["Si", 0.3987, 0.3042, 0.3626], ["Si", 0.4954, 0.002, 0.3611], ["Si", 0.6002, 0.6996, 0.3597], ["Si", 0.7, 0.4027, 0.3596], ["Si", 0.7981, 0.0977, 0.3592], ["Si", 0.8999, 0.7997, 0.3589], ["Si", 0.0022, 0.4986, 0.3598], ["C", 0.15, 0.05, 0.3246], ["C", 0.45, 0.15, 0.3246], ["C", 0.35, 0.45, 0.3246], ["C", 0.65, 0.55, 0.3246], ["C", 0.55, 0.85, 0.3246], ["C", 0.85, 0.95, 0.3246], ["C", 0.75, 0.25, 0.3246], ["C", 0.05, 0.35, 0.3246], ["C", 0.95, 0.65, 0.3246], ["C", 0.25, 0.75, 0.3246], ["Si", 0.0, 0.0, 0.2885], ["Si", 0.3, 0.1, 0.2885], ["Si", 0.2, 0.4, 0.2885], ["Si", 0.5, 0.5, 0.2885], ["Si", 0.4, 0.8, 0.2885], ["Si", 0.7, 0.9, 0.2885], ["Si", 0.6, 0.2, 0.2885], ["Si", 0.9, 0.3, 0.2885], ["Si", 0.8, 0.6, 0.2885], ["Si", 0.1, 0.7, 0.2885], ["C", 0.25, 0.25, 0.2524], ["C", 0.35, 0.95, 0.2524], ["C", 0.45, 0.65, 0.2524], ["C", 0.55, 0.35, 0.2524], ["C", 0.65, 0.05, 0.2524], ["C", 0.75, 0.75, 0.2524], ["C", 0.85, 0.45, 0.2524], ["C", 0.95, 0.15, 0.2524], ["C", 0.05, 0.85, 0.2524], ["C", 0.15, 0.55, 0.2524], ["Si", 0.1, 0.2, 0.2164], ["Si", 0.2, 0.9, 0.2164], ["Si", 0.3, 0.6, 0.2164], ["Si", 0.4, 0.3, 0.2164], ["Si", 0.5, 1.0, 0.2164], ["Si", 0.6, 0.7, 0.2164], ["Si", 0.7, 0.4, 0.2164], ["Si", 0.8, 0.1, 0.2164], ["Si", 0.9, 0.8, 0.2164], ["Si", 1.0, 0.5, 0.2164], ["C", 0.15, 0.05, 0.1803], ["C", 0.45, 0.15, 0.1803], ["C", 0.35, 0.45, 0.1803], ["C", 0.65, 0.55, 0.1803], ["C", 0.55, 0.85, 0.1803], ["C", 0.85, 0.95, 0.1803], ["C", 0.75, 0.25, 0.1803], ["C", 0.05, 0.35, 0.1803], ["C", 0.95, 0.65, 0.1803], ["C", 0.25, 0.75, 0.1803], ["Si", 0.0, 0.0, 0.1442], ["Si", 0.3, 0.1, 0.1442], ["Si", 0.2, 0.4, 0.1442], ["Si", 0.5, 0.5, 0.1442], ["Si", 0.4, 0.8, 0.1442], ["Si", 0.7, 0.9, 0.1442], ["Si", 0.6, 0.2, 0.1442], ["Si", 0.9, 0.3, 0.1442], ["Si", 0.8, 0.6, 0.1442], ["Si", 0.1, 0.7, 0.1442], ["C", 0.25, 0.25, 0.1082], ["C", 0.35, 0.95, 0.1082], ["C", 0.45, 0.65, 0.1082], ["C", 0.55, 0.35, 0.1082], ["C", 0.65, 0.05, 0.1082], ["C", 0.75, 0.75, 0.1082], ["C", 0.85, 0.45, 0.1082], ["C", 0.95, 0.15, 0.1082], ["C", 0.05, 0.85, 0.1082], ["C", 0.15, 0.55, 0.1082], ["Si", 0.1037, 0.2033, 0.0704], ["Si", 0.1991, 0.9034, 0.0733], ["Si", 0.2998, 0.6012, 0.0725], ["Si", 0.4004, 0.3001, 0.0691], ["Si", 0.5002, 0.999, 0.0722], ["Si", 0.6012, 0.6965, 0.0738], ["Si", 0.6974, 0.3962, 0.0711], ["Si", 0.7999, 0.0982, 0.0721], ["Si", 0.9002, 0.7986, 0.0737], ["Si", 0.0016, 0.5002, 0.0716], ["C", 0.1523, 0.0512, 0.0351], ["C", 0.4489, 0.1454, 0.0317], ["C", 0.3532, 0.4559, 0.0329], ["C", 0.6497, 0.549, 0.0365], ["C", 0.5525, 0.8447, 0.0393], ["C", 0.8516, 0.9453, 0.0381], ["C", 0.747, 0.2448, 0.0338], ["C", 0.0572, 0.3544, 0.0323], ["C", 0.9483, 0.6516, 0.0375], ["C", 0.2463, 0.7542, 0.0391], ["Si", 0.9968, 0.0021, 0.0027], ["Si", 0.3019, 0.0737, 0.9961], ["Si", 0.1994, 0.4394, 0.9951], ["Si", 0.5004, 0.5282, 0.9982], ["Si", 0.3993, 0.8, 0.0063], ["Si", 0.7062, 0.8788, 0.0042], ["Si", 0.61, 0.1607, 0.9967], ["Si", 0.9015, 0.2983, 0.0004], ["Si", 0.8021, 0.5939, 0.0022], ["Si", 0.0936, 0.718, 0.0037], ["Ta", 0.5848, 0.3587, 0.9035], ["O", 0.753, 0.7383, 0.9767], ["Ta", 0.8086, 0.149, 0.7846], ["O", 0.5836, 0.4857, 0.777], ["O", 0.9564, 0.6531, 0.4564], ["O", 0.1458, 0.0644, 0.7562], ["Ta", 0.4523, 0.0177, 0.6805], ["O", 0.0711, 0.9889, 0.4729], ["O", 0.2346, 0.1246, 0.8507], ["O", 0.0397, 0.5163, 0.6847], ["O", 0.7602, 0.2876, 0.8815], ["O", 0.6073, 0.3113, 0.633], ["O", 0.8495, 0.4475, 0.9762], ["O", 0.8228, 0.8189, 0.6072], ["O", 0.8316, 0.3679, 0.7965], ["Ta", 0.9772, 0.7369, 0.5677], ["O", 0.0495, 0.0098, 0.6489], ["O", 0.3871, 0.7073, 0.775], ["O", 0.7771, 0.1583, 0.6003], ["O", 0.4774, 0.1631, 0.4585], ["O", 0.8152, 0.9604, 0.7757], ["O", 0.5665, 0.4775, 0.9515], ["O", 0.6624, 0.0124, 0.9761], ["O", 0.7488, 0.2491, 0.4564], ["O", 0.3246, 0.4879, 0.5604], ["O", 0.0973, 0.3904, 0.5855], ["O", 0.9647, 0.1696, 0.8243], ["Ta", 0.9348, 0.4151, 0.7251], ["O", 0.7794, 0.0222, 0.6706], ["O", 0.0669, 0.6727, 0.6175], ["Ta", 0.5805, 0.2193, 0.5752], ["O", 0.706, 0.7291, 0.7968], ["O", 0.4567, 0.5212, 0.4828], ["O", 0.1232, 0.7756, 0.5301], ["O", 0.5293, 0.5656, 0.6097], ["O", 0.9738, 0.9514, 0.5589], ["Ta", 0.1554, 0.9708, 0.7001], ["O", 0.3595, 0.9293, 0.9763], ["O", 0.3121, 0.8692, 0.6855], ["O", 0.8924, 0.5315, 0.8573], ["O", 0.4388, 0.6694, 0.977], ["O", 0.2481, 0.1517, 0.4908], ["O", 0.3884, 0.2304, 0.5682], ["O", 0.1409, 0.363, 0.8414], ["O", 0.3523, 0.2715, 0.7743], ["O", 0.9194, 0.3121, 0.6586], ["O", 0.3541, 0.9303, 0.5043], ["O", 0.945, 0.1458, 0.9779], ["Ta", 0.1639, 0.9839, 0.5285], ["O", 0.2521, 0.1318, 0.9475], ["O", 0.5747, 0.225, 0.949], ["O", 0.626, 0.2002, 0.788], ["O", 0.5187, 0.7428, 0.548], ["O", 0.5921, 0.6735, 0.6986], ["Ta", 0.885, 0.995, 0.6152], ["O", 0.2648, 0.3876, 0.9485], ["O", 0.1366, 0.5843, 0.9752], ["Ta", 0.4917, 0.5457, 0.545], ["O", 0.2279, 0.4135, 0.4872], ["Ta", 0.9143, 0.7858, 0.7696], ["O", 0.5294, 0.9296, 0.7332], ["Ta", 0.2306, 0.2588, 0.9011], ["Ta", 0.607, 0.5165, 0.6622], ["Ta", 0.5171, 0.3272, 0.7468], ["O", 0.7171, 0.3875, 0.7086], ["Ta", 0.1811, 0.2114, 0.7976], ["O", 0.5147, 0.0182, 0.6208], ["O", 0.5687, 0.1722, 0.7031], ["Ta", 0.4561, 0.9222, 0.556], ["O", 0.791, 0.5371, 0.6412], ["O", 0.4582, 0.4282, 0.6978], ["O", 0.2827, 0.9416, 0.5823], ["O", 0.9005, 0.5637, 0.5629], ["O", 0.8664, 0.1985, 0.7283], ["O", 0.0336, 0.8333, 0.7217], ["O", 0.685, 0.5601, 0.4572], ["O", 0.2505, 0.7433, 0.4533], ["O", 0.5511, 0.8436, 0.4552], ["Ta", 0.2227, 0.311, 0.5417], ["O", 0.6194, 0.518, 0.8635], ["Ta", 0.5464, 0.7503, 0.7547], ["O", 0.046, 0.859, 0.9767], ["Ta", 0.9768, 0.4902, 0.6229], ["O", 0.0172, 0.3386, 0.4573], ["O", 0.8242, 0.9403, 0.4565], ["O", 0.8813, 0.5866, 0.7562], ["O", 0.5957, 0.0562, 0.5404], ["O", 0.2977, 0.1237, 0.6861], ["O", 0.612, 0.3812, 0.5446], ["Ta", 0.9419, 0.3448, 0.8611], ["O", 0.4154, 0.3133, 0.8795], ["O", 0.1175, 0.1537, 0.5582], ["Ta", 0.7367, 0.5388, 0.8161], ["O", 0.0153, 0.783, 0.8157], ["Ta", 0.7485, 0.2141, 0.6687], ["O", 0.0785, 0.342, 0.7561], ["O", 0.035, 0.2926, 0.9129]]}, "definitions": "The barrier for holes is the channel's valence edge less the insulator's, and that for electrons is the insulator's conduction edge less the channel's. By our own rule, the glass's valence edge passes over one filled level for every 20 anions, which in oxides usually puts it 0.2 to 0.7 eV under the highest, and with nitrogen can put it further. Its conduction edge passes over up to as many empty levels that are spread over fewer than ten atoms.", "run_times": ["r²SCAN and HSE06 on the channel's crystal in our DFT code (8 atoms): 9 s on 16 vCPUs (AMD EPYC).", "melt, quench and vibrations of the glass with PET-MAD, 6 runs (98 atoms): 900 to 1,981 s each on 4 vCPUs (AMD EPYC, Intel Xeon).", "r²SCAN relaxation of the glass in our DFT code, 6 runs (98 atoms): 135 to 507 s each on 16 vCPUs (AMD EPYC, Intel Xeon).", "levels of the glass in our DFT code, once with HSE06 and twice with dielectric-dependent PBE0, 6 runs (98 atoms): 205 to 414 s each on 16 vCPUs (AMD EPYC).", "melt and quench of the insulator on the channel with PET-MAD, 10 runs (227 atoms): 835 to 3,066 s each on 16 vCPUs (AMD EPYC, Intel Xeon).", "r²SCAN relaxation of the stack in our DFT code, 10 runs (227 atoms): 102 to 287 s each on 16 vCPUs (Intel Xeon)."]}